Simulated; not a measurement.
{"formula": "Sr2GaSn6", "space_group": "Amm2", "property": "Bader charges", "method": {"name": "r²SCAN, with Bader's analysis of the density", "program": "our DFT code", "known_error": "In our tests on over 100 crystals, our DFT code's and VASP's mean charges of an element differed by 0.01 e in the median, and by about 0.3 e at most, in perchlorates, where our DFT code's match a calculation with all the electrons."}, "notes": ["Sites are numbered by element in the order of the structure's list, and are given only where an element's atoms differ by 0.05 e or more.", "A Bader charge is not an oxidation state: in a salt it's usually smaller, and in an alloy it also counts how the atoms share the space.", "Our own script averages the atoms' charges, and gives any maximum of the density on a bond between two like atoms of a non-metal or metalloid to those atoms.", "Electrons between the atoms, as in an electride, count as an atom's unless the density has a maximum there.", "The values leave out spin–orbit coupling.", "The remaining notes are on the crystal's structure and ground state.", "r²SCAN puts grey tin, the reference for Sn, about 0.1 eV per atom too far below white tin, the metal (against the real difference in Mehl et al., arXiv:2010.07168). So a metal's formation energy can be about 0.1 eV too high for each Sn atom, as our fit to measured intermetallics also finds, with a wide scatter. That changes its energy above the hull only where elemental Sn is a competing phase."], "values": {"mean_charges_e": {"Sr": 1.35, "Ga": -0.25, "Sn": -0.41}, "charges_of_unlike_sites_e": {"Sn1": -0.26, "Sn2": -0.24, "Sn3": -0.18, "Sn4": -0.19, "Sn5": -0.89, "Sn6": -0.69}, "mean_basin_volumes_Å3": {"Sr": 20.9, "Ga": 21.6, "Sn": 34.0}}, "structure": {"cell": {"a": 4.833, "b": 4.564, "c": 24.241}, "sites": [["Sr", "2a", 0, 0, 0], ["Sr", "2a", 0, 0, 0.3384], ["Ga", "2b", 0.5, 0, 0.5552], ["Sn", "2a", 0, 0, 0.6146], ["Sn", "2a", 0, 0, 0.7324], ["Sn", "2b", 0.5, 0, 0.1175], ["Sn", "2b", 0.5, 0, 0.2361], ["Sn", "2b", 0.5, 0, 0.4471], ["Sn", "2b", 0.5, 0, 0.8751]], "relaxed_in": "r²SCAN", "starting_structure": "a calculated one from the Alexandria database"}, "ground_state": {"method": "r²SCAN", "program": "our DFT code", "energy_above_hull_meV_per_atom": 107, "magnetic_order": "none"}, "run_times": {"this_property": ["Our DFT code, r²SCAN single point with Bader charges (9 atoms, 432 k-points): 42 s on 4 vCPUs (AMD EPYC)."]}}